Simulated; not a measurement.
{"material": "P-62m Pd₂Si(11-21) on P-6m2 WC(11-20)", "family": "joints between two conductors", "design": {"substrate": "WC", "film": "Pd2Si", "fit": 1}, "method": "One abrupt interface between two stoichiometric slabs in vacuum, at 0 K, with the film strained to the substrate. Each crystal was relaxed beforehand in r²SCAN+rVV10 in VASP. The learned potential PET-MAD ranked its faces and endings, and with D3 chose the arrangement, and but for a ferromagnet set the film's thinning and inner displacements and each slab's far face, which DFT holds as they are. r²SCAN+rVV10 in our DFT code (PAW, 480 eV, dipole correction) relaxed up to 6 Å on each side of the interface, and the same atoms of each slab alone, for up to three pairs of endings. The values are those of the pair with the highest work of separation less what its two cuts cost in the potential.", "check_against_measurements": {"summary": "The works were compared with published values for 30 pairs. The 6 pairs of solid elements, whose values rest on estimated surface energies, were 0.27 J/m² off (root mean square), but the 24 of a metal on a carbide, nitride or boride, mostly measured as liquid drops and then raised by 28% (the median by which the solid metals' calculated surface energies exceed their liquids' measured surface tensions), were 1.3 J/m² too high on average, and their differences hardly beat predicting none (1.15 against 1.26 J/m²). The work functions of 41 faces, nearly all of elements, were 0.31 eV off, and 0.11 eV too low on average. Works between other compounds, and the distance, are unchecked. About a fifth of the library was added after this comparison: most of its magnets, ordered alloys and semimetals, every crystal of over 24 atoms, and those with Pr, Nd or a noble gas.", "properties": {"work of separation": {"bar": "missed, with an error in a change of 1.18 J/m², against a bar of 0.45 and 1.44 for predicting no change", "least_change_taken_as_resolved": "1.45 J/m²"}, "contact potential": {"bar": "missed, with an error in a change of 0.41 eV, against a bar of 0.30 and 0.82 for predicting no change", "least_change_taken_as_resolved": "0.45 eV"}}}, "warnings": ["Nothing tests whether the two crystals would react, or whether this interface could be grown. Other faces, endings or oxygen contents can give very different values."], "caution": "Some of these results are doubtful; see the notes after them.", "substrate": {"formula": "WC", "space_group": "P-6m2", "lattice_lengths_A": [2.905, 2.905, 2.833], "face": "(11-20)", "cells_in_the_ending": 1, "outer_planes_before_relaxing": "WC, WC at 1.5 Å, WC at 2.9 Å", "bare_work_function_eV": 4.8}, "film": {"formula": "Pd2Si", "space_group": "P-62m", "lattice_lengths_A": [6.466, 6.466, 3.492], "face": "(11-21)", "cells_in_the_ending": 1, "outer_planes_before_relaxing": "Pd₂Si₂, Pd₃ at 0.6 Å, PdSi at 1.2 Å, Pd₂Si₂ at 2.5 Å", "bare_work_function_eV": 5.04}, "fit": "2 cells of Pd₂Si(11-21) on 8 of WC(11-20), with [11-2-6] along [1-103], in 114.0 Å² and 218 atoms; the film is strained by +4.6% and +2.3% in the plane and −2.8% along its normal", "values": {"work_of_separation_J_per_m2": 3.51, "shortest_distance_across_A": 1.88, "contact_potential_eV": 0.24}, "standard_errors": {}, "definitions": {"work_of_separation_J_per_m2": "The energy to part the interface into two relaxed slabs, with the film still strained.", "shortest_distance_across_A": "The shortest distance between an atom of the substrate and one of the film.", "contact_potential_eV": "The film's work function less the substrate's, on the bare faces that join."}, "search": ["the learned potential PET-MAD, with D3's dispersion, relaxed 32 placings, and has a work of separation of 3.59 J/m² for this one", "WC ends, before relaxing and in one cell of its face, in WC, WC at 1.5 Å, WC at 2.9 Å", "Pd₂Si ends, before relaxing and in one cell of its face, in Pd₂Si₂, Pd₃ at 0.6 Å, PdSi at 1.2 Å, Pd₂Si₂ at 2.5 Å"], "other_endings": [], "bonding": "shortest distance across 1.88 Å (Si–C, the film's atom first); contacts within 1.17 times their covalent radii and 0.7 Å of both atoms' shortest: Si–C 1.8 per nm² at 1.88–1.90 Å, Pd–C 6.1 per nm² at 2.07–2.42 Å, Si–W 5.3 per nm² at 2.52–2.84 Å, Pd–W 12.3 per nm² at 2.54–3.19 Å", "structure": {"cell_A": [[-8.499, -5.031, 0.0], [5.666, -10.063, 0.0], [0.0, 0.0, 35.84]], "symbols": "W C W C W C W C W C W C W C W C W C W C W C W C W C W C W C W C W C W C W C W C W C W C W C W C W C W C W C W C W C W C W C W C W C W C W C W C W C W C W C W C W C W C W C W C W C W C W C W C W C W C W C W C W C W C W C W C W C W C W C W C W C W C W C W C Si Pd Pd Pd Pd Pd Pd Si Si Si Pd Pd Pd Pd Pd Pd Si Si Si Pd Pd Pd Pd Pd Pd Si Si Si Pd Pd Pd Pd Pd Pd Si Si Si Pd Pd Pd Pd Pd Pd Si Si Si Pd Pd Pd Pd Pd Pd Si Si Si Pd Pd Pd Pd Pd Pd Si Si Si Pd Pd Pd Pd Pd Pd Si Si Si Pd Pd Pd Pd Pd Pd Si Si Si Pd Pd Pd Pd Pd Pd Si Si", "substrate_atoms": 128, "positions_from_the_learned_potential_A": [[-0.0, -12.67, 6.97], [-4.25, -4.07, 7.0], [-5.66, -5.03, 8.27], [1.42, -11.73, 8.3], [0.0, -12.57, 9.77], [-4.25, -4.2, 9.77], [-5.66, -5.03, 11.21], [1.41, -11.74, 11.22], [0.0, -12.58, 12.68], [-4.25, -4.19, 12.67], [-5.67, -5.03, 14.12], [1.42, -11.74, 14.12], [0.0, -12.58, 15.6], [-4.25, -4.17, 15.57], [-5.66, -5.05, 16.97], [1.47, -11.68, 16.93], [-2.83, -7.64, 6.97], [-1.42, -9.1, 7.0], [-2.83, -10.06, 8.27], [-1.42, -6.7, 8.3], [-2.83, -7.54, 9.77], [-1.42, -9.23, 9.77], [-2.83, -10.06, 11.21], [-1.42, -6.71, 11.22], [-2.83, -7.55, 12.68], [-1.42, -9.23, 12.67], [-2.83, -10.06, 14.14], [-1.42, -6.71, 14.11], [-2.84, -7.57, 15.57], [-1.42, -9.21, 15.61], [-2.83, -10.11, 17.02], [-1.47, -6.67, 16.91], [-2.83, -2.61, 6.97], [-1.42, -4.07, 7.0], [-2.83, -5.03, 8.27], [-1.42, -1.67, 8.3], [-2.83, -2.51, 9.77], [-1.42, -4.2, 9.77], [-2.83, -5.03, 11.21], [-1.42, -1.68, 11.22], [-2.83, -2.51, 12.69], [-1.42, -4.2, 12.67], [-2.83, -5.03, 14.12], [-1.41, -1.67, 14.13], [-2.82, -2.52, 15.6], [-1.41, -4.19, 15.61], [-2.87, -5.06, 16.92], [-1.38, -1.6, 16.97], [-0.0, -7.64, 6.97], [1.42, -9.1, 7.0], [0.0, -10.06, 8.27], [1.42, -6.7, 8.3], [0.0, -7.54, 9.77], [1.41, -9.23, 9.77], [0.0, -10.06, 11.21], [1.41, -6.71, 11.22], [0.0, -7.55, 12.68], [1.42, -9.23, 12.68], [0.0, -10.06, 14.13], [1.42, -6.71, 14.13], [-0.01, -7.56, 15.59], [1.41, -9.22, 15.61], [0.01, -10.17, 16.98], [1.39, -6.67, 16.97], [-0.0, -2.61, 6.97], [1.42, -4.07, 7.0], [0.0, -5.03, 8.27], [-7.08, -6.7, 8.3], [0.0, -2.51, 9.77], [1.41, -4.2, 9.77], [0.0, -5.03, 11.21], [-7.08, -6.71, 11.22], [-0.0, -2.52, 12.69], [1.41, -4.2, 12.68], [-0.0, -5.03, 14.14], [-7.08, -6.71, 14.12], [-0.0, -2.53, 15.62], [1.4, -4.21, 15.61], [-0.04, -5.13, 17.02], [-7.03, -6.66, 16.92], [-2.83, -12.67, 6.97], [-1.42, -14.13, 7.0], [-2.83, -15.09, 8.27], [-1.42, -11.73, 8.3], [-2.83, -12.57, 9.77], [-7.08, -4.2, 9.77], [-8.5, -5.03, 11.21], [-1.42, -11.74, 11.22], [-2.83, -12.58, 12.69], [-7.09, -4.2, 12.67], [-2.83, -15.09, 14.13], [-1.42, -11.74, 14.11], [-2.83, -12.58, 15.59], [-1.42, -14.26, 15.56], [-8.45, -5.09, 16.99], [-1.43, -11.66, 16.86], [2.83, -7.64, 6.97], [4.25, -9.1, 7.0], [2.83, -10.06, 8.27], [-4.25, -11.73, 8.3], [2.83, -7.54, 9.77], [4.25, -9.23, 9.77], [2.83, -10.06, 11.21], [-4.25, -11.74, 11.22], [2.83, -7.55, 12.69], [4.25, -9.23, 12.68], [2.84, -10.06, 14.15], [-4.26, -11.74, 14.13], [2.83, -7.54, 15.61], [4.27, -9.22, 15.62], [2.86, -10.12, 17.05], [-4.25, -11.66, 16.96], [-5.67, -7.64, 6.97], [-4.25, -9.1, 7.0], [-5.66, -10.06, 8.27], [-4.25, -6.7, 8.3], [-5.67, -7.54, 9.77], [-4.25, -9.23, 9.77], [-5.66, -10.06, 11.21], [-4.25, -6.71, 11.22], [-5.67, -7.55, 12.67], [-4.25, -9.23, 12.68], [2.83, -5.03, 14.14], [-4.26, -6.71, 14.1], [-5.67, -7.56, 15.57], [-4.26, -9.24, 15.61], [2.8, -5.08, 17.04], [-4.27, -6.63, 16.89], [1.65, -6.76, 28.82], [-0.38, -7.96, 28.87], [-2.75, -9.37, 28.33], [1.11, -12.05, 28.37], [-3.05, -4.59, 28.39], [-5.11, -6.61, 27.83], [-1.66, -12.93, 27.79], [-2.29, -6.85, 27.88], [-0.33, -10.17, 27.85], [-4.3, -10.32, 26.76], [2.01, -6.58, 26.49], [-0.46, -8.16, 26.14], [-3.41, -7.99, 26.07], [-1.88, -10.72, 26.08], [-2.55, -5.23, 25.69], [0.87, -11.37, 25.67], [0.22, -5.4, 25.39], [2.13, -8.76, 25.4], [-1.97, -8.98, 24.36], [-4.16, -10.27, 24.31], [1.88, -6.72, 23.83], [-1.05, -6.65, 23.8], [0.47, -9.33, 23.79], [-1.61, -11.42, 23.35], [-3.82, -7.44, 23.42], [1.03, -11.7, 23.19], [-2.66, -4.88, 23.21], [0.4, -7.6, 22.0], [-1.79, -8.91, 21.97], [-4.26, -10.43, 21.66], [-0.06, -12.86, 21.3], [-4.27, -5.27, 21.48], [0.75, -10.02, 21.19], [-1.54, -6.11, 21.2], [-3.57, -7.64, 21.05], [-1.69, -11.14, 20.9], [-4.67, -3.99, 19.26], [0.51, -7.01, 19.61], [-1.37, -9.26, 19.21], [-4.21, -9.03, 19.2], [-3.32, -11.59, 19.3], [-4.12, -6.36, 19.03], [-1.1, -12.94, 18.43], [-1.73, -6.87, 18.76], [1.19, -9.24, 18.98], [-5.44, -4.24, 28.82], [-7.46, -5.45, 28.87], [-1.33, -1.83, 28.33], [2.53, -4.5, 28.37], [-4.47, -12.14, 28.39], [1.97, -9.13, 27.83], [-0.24, -5.39, 27.79], [4.79, -9.36, 27.88], [1.08, -2.62, 27.85], [-2.89, -2.77, 26.76], [-5.07, -4.06, 26.49], [-7.54, -5.65, 26.14], [3.67, -10.5, 26.07], [-0.47, -3.17, 26.08], [-3.97, -12.78, 25.69], [-6.21, -8.85, 25.67], [-1.2, -12.95, 25.39], [-4.95, -6.24, 25.4], [-0.55, -1.43, 24.36], [-2.74, -2.72, 24.31], [-5.2, -4.2, 23.83], [-2.47, -14.2, 23.8], [-6.61, -6.82, 23.79], [-0.3, -3.8, 23.42], [3.26, -9.96, 23.33], [-5.94, -9.08, 23.23], [-4.16, -12.51, 23.17], [-6.67, -5.08, 22.0], [-0.32, -1.3, 21.86], [-2.88, -2.71, 21.52], [1.24, -5.22, 21.65], [2.82, -7.98, 21.26], [-6.04, -7.62, 21.14], [-2.86, -13.54, 21.2], [3.19, -10.45, 20.89], [-0.54, -3.54, 20.98], [2.73, -5.69, 19.83], [-6.9, -5.37, 19.62], [-1.19, -1.52, 19.16], [1.56, -11.72, 19.07], [-2.14, -4.22, 19.29], [2.85, -7.61, 18.38], [0.93, -4.09, 19.17], [4.79, -9.05, 19.04], [-6.04, -7.64, 18.21]], "relaxed_positions_A": [[-0.0, -12.67, 6.97], [-4.25, -4.07, 7.0], [-5.66, -5.03, 8.27], [1.42, -11.73, 8.3], [0.0, -12.57, 9.77], [-4.25, -4.2, 9.77], [-5.66, -5.03, 11.21], [1.41, -11.74, 11.22], [0.0, -12.58, 12.67], [-4.25, -4.19, 12.66], [-5.67, -5.02, 14.1], [1.42, -11.73, 14.13], [-0.0, -12.57, 15.58], [-4.25, -4.16, 15.55], [-5.65, -5.02, 16.96], [1.44, -11.62, 16.88], [-2.83, -7.64, 6.97], [-1.42, -9.1, 7.0], [-2.83, -10.06, 8.27], [-1.42, -6.7, 8.3], [-2.83, -7.54, 9.77], [-1.42, -9.23, 9.77], [-2.83, -10.06, 11.21], [-1.42, -6.71, 11.22], [-2.83, -7.55, 12.67], [-1.42, -9.22, 12.67], [-2.83, -10.06, 14.12], [-1.41, -6.7, 14.12], [-2.83, -7.55, 15.57], [-1.4, -9.22, 15.59], [-2.83, -10.08, 17.0], [-1.46, -6.63, 16.94], [-2.83, -2.61, 6.97], [-1.42, -4.07, 7.0], [-2.83, -5.03, 8.27], [-1.42, -1.67, 8.3], [-2.83, -2.51, 9.77], [-1.42, -4.2, 9.77], [-2.83, -5.03, 11.21], [-1.42, -1.68, 11.22], [-2.83, -2.51, 12.68], [-1.41, -4.19, 12.66], [-2.83, -5.02, 14.1], [-1.41, -1.68, 14.14], [-2.82, -2.51, 15.59], [-1.41, -4.18, 15.57], [-2.85, -5.02, 16.93], [-1.38, -1.55, 16.93], [-0.0, -7.64, 6.97], [1.42, -9.1, 7.0], [0.0, -10.06, 8.27], [1.42, -6.7, 8.3], [0.0, -7.54, 9.77], [1.41, -9.23, 9.77], [0.0, -10.06, 11.21], [1.41, -6.71, 11.22], [0.0, -7.55, 12.67], [1.42, -9.22, 12.67], [0.01, -10.05, 14.11], [1.42, -6.71, 14.11], [0.01, -7.54, 15.56], [1.42, -9.21, 15.58], [0.03, -10.11, 16.97], [1.4, -6.58, 16.85], [-0.0, -2.61, 6.97], [1.42, -4.07, 7.0], [0.0, -5.03, 8.27], [-7.08, -6.7, 8.3], [0.0, -2.51, 9.77], [1.41, -4.2, 9.77], [0.0, -5.03, 11.21], [-7.08, -6.71, 11.22], [0.0, -2.51, 12.68], [1.42, -4.19, 12.67], [0.0, -5.03, 14.12], [-7.08, -6.7, 14.13], [-0.0, -2.51, 15.61], [1.4, -4.18, 15.61], [-0.05, -5.07, 16.99], [-7.02, -6.61, 16.97], [-2.83, -12.67, 6.97], [-1.42, -14.13, 7.0], [-2.83, -15.09, 8.27], [-1.42, -11.73, 8.3], [-2.83, -12.57, 9.77], [-7.08, -4.2, 9.77], [-8.5, -5.03, 11.21], [-1.42, -11.74, 11.22], [-2.83, -12.57, 12.67], [-7.08, -4.19, 12.66], [-2.83, -15.09, 14.12], [-1.42, -11.74, 14.12], [-2.82, -12.56, 15.59], [-1.41, -14.24, 15.54], [-8.46, -5.06, 16.98], [-1.42, -11.62, 16.88], [2.83, -7.64, 6.97], [4.25, -9.1, 7.0], [2.83, -10.06, 8.27], [-4.25, -11.73, 8.3], [2.83, -7.54, 9.77], [4.25, -9.23, 9.77], [2.83, -10.06, 11.21], [-4.25, -11.74, 11.22], [2.84, -7.55, 12.67], [4.25, -9.22, 12.67], [2.84, -10.05, 14.13], [-4.25, -11.74, 14.13], [2.84, -7.53, 15.58], [4.28, -9.21, 15.6], [2.85, -10.08, 17.02], [-4.28, -11.61, 16.92], [-5.67, -7.64, 6.97], [-4.25, -9.1, 7.0], [-5.66, -10.06, 8.27], [-4.25, -6.7, 8.3], [-5.67, -7.54, 9.77], [-4.25, -9.23, 9.77], [-5.66, -10.06, 11.21], [-4.25, -6.71, 11.22], [-5.67, -7.55, 12.68], [-4.25, -9.22, 12.67], [2.83, -5.03, 14.13], [-4.25, -6.71, 14.13], [-5.67, -7.54, 15.58], [-4.26, -9.22, 15.61], [2.8, -5.04, 17.03], [-4.25, -6.56, 16.85], [1.44, -6.83, 28.83], [-0.59, -8.04, 28.88], [-2.96, -9.44, 28.34], [0.9, -12.12, 28.38], [-3.26, -4.66, 28.4], [-5.32, -6.69, 27.84], [-1.87, -13.0, 27.8], [-2.5, -6.92, 27.89], [-0.54, -10.24, 27.86], [-4.51, -10.39, 26.77], [1.8, -6.65, 26.5], [-0.67, -8.24, 26.15], [-3.62, -8.06, 26.08], [-2.09, -10.79, 26.09], [-2.76, -5.31, 25.71], [0.66, -11.44, 25.68], [0.01, -5.47, 25.4], [1.92, -8.83, 25.41], [-2.18, -9.05, 24.37], [-4.37, -10.34, 24.32], [1.67, -6.79, 23.84], [-1.26, -6.73, 23.81], [0.26, -9.4, 23.8], [-1.8, -11.48, 23.4], [-4.02, -7.49, 23.43], [0.81, -11.79, 23.23], [-2.89, -4.95, 23.23], [0.17, -7.71, 21.96], [-1.99, -8.99, 21.95], [-4.48, -10.58, 21.63], [-0.32, -12.94, 21.33], [-4.5, -5.32, 21.48], [0.71, -10.18, 21.27], [-1.79, -6.11, 21.19], [-3.73, -7.62, 21.08], [-2.04, -11.31, 21.02], [-4.82, -4.03, 19.33], [0.13, -7.24, 19.53], [-1.32, -9.7, 19.31], [-4.29, -9.05, 19.27], [-3.47, -11.65, 19.2], [-4.13, -6.4, 19.0], [-1.22, -13.0, 18.4], [-2.17, -7.73, 18.29], [1.25, -9.33, 19.12], [-5.65, -4.31, 28.83], [-7.67, -5.52, 28.88], [-1.54, -1.9, 28.34], [2.32, -4.57, 28.38], [-4.68, -12.21, 28.4], [1.76, -9.2, 27.84], [-0.45, -5.46, 27.8], [4.58, -9.44, 27.89], [0.87, -2.69, 27.86], [-3.1, -2.84, 26.77], [-5.28, -4.13, 26.5], [-7.75, -5.72, 26.15], [3.46, -10.57, 26.08], [-0.68, -3.24, 26.09], [-4.18, -12.85, 25.71], [-6.42, -8.93, 25.68], [-1.41, -13.02, 25.4], [-5.16, -6.31, 25.41], [-0.76, -1.5, 24.37], [-2.95, -2.79, 24.32], [-5.41, -4.27, 23.84], [-2.68, -14.27, 23.81], [-6.82, -6.89, 23.8], [-0.44, -3.88, 23.45], [3.1, -9.98, 23.32], [-6.19, -9.2, 23.25], [-4.37, -12.59, 23.19], [-6.88, -5.16, 22.0], [-0.5, -1.44, 21.86], [-3.14, -2.67, 21.51], [0.99, -5.37, 21.61], [2.58, -8.01, 21.24], [-6.16, -7.75, 21.21], [-3.08, -13.69, 21.14], [3.14, -10.46, 20.88], [-0.82, -3.7, 21.07], [2.46, -5.66, 19.79], [-6.94, -5.51, 19.57], [-1.28, -1.53, 19.1], [1.45, -11.78, 18.97], [-2.35, -4.09, 19.27], [2.63, -7.54, 18.35], [0.68, -4.07, 19.21], [4.56, -9.07, 18.98], [-6.19, -7.69, 18.29]], "largest_force_eV_per_A": 0.129}, "notes_on_the_results": {"warnings": ["The interface has rearranged, moving an atom of Si in Pd₂Si by 1.4 Å. The work includes that, and another search could end elsewhere."]}, "run_times": ["structure search with the learned potential PET-MAD and D3 (218 atoms): 509 s on 16 vCPUs (AMD EPYC).", "r²SCAN+rVV10 relaxation of a slab in our DFT code, 3 runs (90 to 218 atoms): 132 to 1,779 s each on 16 vCPUs (Intel Xeon).", "r²SCAN+rVV10 single point of a slab in our DFT code (218 atoms): 434 s on 60 vCPUs (AMD EPYC).", "r²SCAN+rVV10 single point of a slab in our DFT code, 2 runs (90 to 128 atoms): 105 to 112 s each on 16 vCPUs (AMD EPYC)."]}